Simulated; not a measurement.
{"formula": "CsK2B4PO10", "space_group": "P-1", "property": "orbital make-up of the electronic states", "method": {"name": "r²SCAN, with Löwdin's projections of the states", "program": "our DFT code", "known_error": "In our tests on 61 crystals, our DFT code and VASP agreed within 0.05 eV on a centre and 1 point on a share nine times in ten, but another choice of orbitals often changes a share by 10 to 60% of itself, and typically moves a centre by 0.1 eV, or by 0.3 for an early metal's d and 0.7 for a metal's p."}, "notes": ["Our DFT code projects the states on free atoms' orbitals, made orthogonal by Löwdin's method, and our own script averages over energy, so counts and shares are approximate.", "A shell's centre is the mean energy of the middle 80% of its filled states, over all its element's atoms, and its marks are the means around their 10% and 90% points. Its count includes its share of the bonds, so a formally empty shell has one too.", "What a shell has below the lowest energy that is counted, as in the 2s bands of N, O and F, is left out, so its count can be short.", "Energies are from the valence-band top, and states are counted down to −12 eV, or −17 for Cs 5p and K 3p. A shell may have gaps between its marks, so its centre is a mean and needn't be a level. Weight in a distant band can pull a mark far out, and the centre too.", "The shares of the highest filled and the lowest empty state are means over any states that are degenerate with them. Those within 0.3 eV can differ, since a flatter band nearby can outweigh that state.", "The empty d shell of Cs isn't projected on, so the other atoms' shares take in part of that weight.", "These states are calculated without spin–orbit coupling, which would split Cs 5p.", "The remaining notes are on the crystal's structure and ground state.", "The gap in r²SCAN is typically 20 to 30% too narrow, by our tests."], "caution": "Some of these results are doubtful; see the notes after them.", "values": {"filled_shells": {"Cs 5p": {"electrons_per_atom": 5.9, "centre_eV": -6.42, "lower_mark_eV": -6.7, "upper_mark_eV": -5.4}, "K 3p": {"electrons_per_atom": 6.0, "centre_eV": -11.32, "lower_mark_eV": -11.6, "upper_mark_eV": -11.0}, "B 2p": {"electrons_per_atom": 1.1, "centre_eV": -5.38, "lower_mark_eV": -7.8, "upper_mark_eV": -2.4}, "P 3p": {"electrons_per_atom": 1.1, "centre_eV": -4.72, "lower_mark_eV": -7.6, "upper_mark_eV": -1.9}, "O 2p": {"electrons_per_atom": 5.0, "centre_eV": -2.86, "lower_mark_eV": -7.3, "upper_mark_eV": -0.5}}, "shares_within_0.3_eV_of_the_valence_band_top_percent": {"O 2p": 98, "the rest": 2}, "shares_within_0.3_eV_of_the_conduction_band_bottom_percent": {"O 2p": 2, "B 2p": 1, "the rest": 96}, "shares_of_the_highest_filled_state_percent": {"O 2p": 98, "the rest": 2}, "shares_of_the_lowest_empty_state_percent": {"O 2p": 1, "B 2p": 1, "the rest": 98}}, "structure": {"cell": {"a": 6.63, "b": 6.62, "c": 13.255, "alpha": 86.63, "beta": 79.69, "gamma": 60.15}, "sites": [["Cs", "2i", 0.1834, 0.4397, 0.3463], ["K", "2i", 0.221, 0.8224, 0.5951], ["K", "2i", 0.2847, 0.2999, 0.0633], ["B", "2i", 0.1344, 0.814, 0.1429], ["B", "2i", 0.1715, 0.7884, 0.868], ["B", "2i", 0.288, 0.0869, 0.8072], ["B", "2i", 0.4294, 0.3616, 0.835], ["P", "2i", 0.4847, 0.2223, 0.6369], ["O", "2i", 0.0323, 0.251, 0.8285], ["O", "2i", 0.0675, 0.0429, 0.1183], ["O", "2i", 0.2184, 0.568, 0.8892], ["O", "2i", 0.2507, 0.9351, 0.3931], ["O", "2i", 0.3392, 0.8486, 0.8324], ["O", "2i", 0.362, 0.3517, 0.5487], ["O", "2i", 0.3654, 0.0784, 0.6905], ["O", "2i", 0.3626, 0.6475, 0.1375], ["O", "2i", 0.4193, 0.1525, 0.8586], ["O", "2i", 0.4277, 0.4113, 0.7212]], "relaxed_in": "r²SCAN", "starting_structure": "a calculated one from the Open Quantum Materials Database"}, "ground_state": {"method": "r²SCAN", "program": "our DFT code", "energy_above_hull_meV_per_atom": 0, "magnetic_order": "none"}, "notes_on_the_results": {"notes": ["The highest energy at which Cs 5p holds most of the states is −6.23 eV, with no empty range between that and the next filled states. The highest energy at which K 3p holds most of the states is −10.98 eV, and the next band begins 1.80 eV above that.", "The rest of the states lies in shells that aren't named, such as most elements' outer s, or in no orbital, as between the atoms. At the conduction-band bottom it is so large that the named shells are a poor description. Most metals' empty p shells aren't projected on, so their neighbours' counts and shares take in part of that weight."]}, "run_times": {"this_property": ["Our DFT code, r²SCAN single point with density of states (36 atoms, 75 k-points, 500-point k-mesh for the density of states): 2.5 min on 16 vCPUs (Intel Xeon)."]}}